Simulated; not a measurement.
{"formula": "TaFe5Pt6", "space_group": "Cmmm", "property": "plasma frequency and Fermi velocity", "method": {"name": "r²SCAN", "program": "The DFT code and BoltzTraP2 26.3.1", "known_error": "In our tests on 28 metals, its plasma frequencies missed the measured ones by 13% in the median and were mostly too high, most of all in the magnets Fe and FeSn, at 1.7 and 2.6 times the measured."}, "notes": ["BoltzTraP2 interpolated the bands from 1367 irreducible k-points. The sums over the Fermi surface are at 300 K, without spin–orbit coupling. The plasma frequency is Drude's, unscreened. All electrons are taken to have one mean free path λ, which isn't calculated. Correlations that make electrons heavier are left out.", "These are the figures of the magnetic order that is given, and can change much with that order.", "The remaining notes are on the crystal's structure and ground state.", "r²SCAN puts the magnetic metals Cr, Fe and Co too low in energy beside many of their compounds, so one that has been made can seem unstable, most of all where that element is among its competing phases.", "r²SCAN can give a metal moments that are too large, or that the real one lacks, and can choose the wrong order."], "values": {"plasma_frequency_eV": 4.82, "rms_fermi_velocity_1e5_m_per_s": 4.91, "resistivity_times_mean_free_path_1e-16_ohm_m2": 11.6, "lowest_plasma_frequency_eV": 4.76, "highest_plasma_frequency_eV": 4.9, "resistivity_times_mean_free_path_along_best_axis_1e-16_ohm_m2": 10.8, "resistivity_times_mean_free_path_along_worst_axis_1e-16_ohm_m2": 13.1, "spin_polarisation_of_current_percent": 9}, "structure": {"cell": {"a": 3.861, "b": 11.613, "c": 7.625}, "sites": [["Ta", "2a", 0, 0, 0], ["Fe", "2d", 0, 0, 0.5], ["Fe", "4i", 0, 0.3278, 0], ["Fe", "4j", 0, 0.3361, 0.5], ["Pt", "4l", 0, 0.5, 0.2492], ["Pt", "8n", 0, 0.1674, 0.2535]], "relaxed_in": "r²SCAN", "starting_structure": "a calculated one from the Alexandria database"}, "ground_state": {"method": "r²SCAN", "program": "dft", "energy_above_hull_meV_per_atom": 10, "magnetic_order": "ferromagnetic"}, "notes_on_the_results": {"notes": ["The plasma frequency is 4.90 eV along a, 4.80 along c and 4.76 along b, with a root mean square of 4.82.", "The resistivity times λ is 10.8 × 10⁻¹⁶ Ω m² along a, 11.2 along b and 13.1 along c, with a harmonic mean of 11.6.", "The mean plasma frequency is 3.56 eV for the majority spin and 3.25 eV for the minority spin, which add in squares. In these sums the two spins have 0.16 and 0.37 states per eV and atom, with root-mean-square velocities of 6.57 and 3.97 × 10⁵ m/s. With one relaxation time, the current's spin polarisation is 9%, in favour of the majority spin."]}, "run_times": {"this_property": ["r²SCAN single point with band energies, 11 runs (12 atoms, 540 k-points, spin-polarised): from 29 s (bands at 88 k-points) to 76 s (bands at 320 k-points) on 16 vCPUs, summing to 7.9 min.", "BoltzTraP2, band interpolation and Boltzmann transport, 4 runs (12 atoms, 15 bands): from 12 s (88 irreducible k-points) to 27 s (1,367 irreducible k-points) on 4 vCPUs (AMD EPYC), summing to 72 s.", "Together these used 2.2 vCPU-hours."]}}